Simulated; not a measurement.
{"formula": "Sr4Pt4Si", "space_group": "P4_2/n", "property": "relaxed structure and formation energy", "method": {"name": "r²SCAN", "program": "our DFT code", "known_error": "On alloys and other crystals with few anions or none in our tests, it missed measured formation enthalpies by 0.05 eV per atom and volumes by 1.5% on average. Its competing phases and elements may have used any of our builds. Put on one zero, their energies agreed within 0.13 meV per atom in nine of ten, but about one magnetic run in fifty ended in another state."}, "notes": ["A learned potential took the relaxation's first steps, and DFT finished it. No distortion of lower symmetry was looked for, except any that an order of spins or orbitals brings, so the crystal may be unstable against one.", "The values with spin–orbit coupling rest on a further run, with no atom moved. All the others leave it out. In our tests on six compounds, our DFT code and VASP differed by 0.01 eV per atom on average in the coupling's effect on the formation energy.", "The hull is built from a list of measured and predicted phases of these elements, in the same method. Most of those were relaxed by a learned potential and then loosely by DFT, which in a few left the potential's cell as it was.", "In our tests the cohesive energies of 22 transition metals missed by 0.4 eV per atom on average, and a compound carries its elements' errors in proportion.", "The states at the Fermi level are averaged over about 0.1 eV.", "The formation energy is relative to fcc Sr (ferromagnetic in r²SCAN, unlike the real metal; the moments lower that metal by about 8 meV per Sr atom), fcc Pt and diamond Si.", "Our list of phases has no other structure of this formula, so none was compared."], "structure": {"origin_choice": 2, "cell": {"a": 8.726, "c": 6.146}, "sites": [["Sr", "8g", 0.0366, 0.6828, 0.1087], ["Pt", "8g", 0.0353, 0.3665, 0.4022], ["Si", "2a", 0.25, 0.25, 0.25]], "relaxed_in": "r²SCAN", "before_relaxation": {"source": "a calculated one from the Alexandria database", "space_group": "P4_2/n", "origin_choice": 2, "cell": {"a": 8.781, "c": 6.181}, "sites": [["Sr", "8g", 0.0367, 0.6835, 0.1098], ["Pt", "8g", 0.0347, 0.3662, 0.401], ["Si", "2a", 0.25, 0.25, 0.25]]}}, "values": {"formation_energy_eV_per_atom": -0.903, "energy_above_hull_meV_per_atom": 64, "cohesive_energy_eV_per_atom": 4.74, "band_gap_eV": 0.0, "states_at_fermi_level_per_eV_per_atom": 0.42, "unenhanced_sommerfeld_coefficient_mJ_per_K2_per_mol_of_atoms": 0.98, "density_g_per_cm3": 8.23, "volume_Å3_per_atom": 26.0, "magnetic_order": "none", "formation_energy_with_spin_orbit_eV_per_atom": -0.863, "band_gap_with_spin_orbit_eV": 0.0, "states_at_fermi_level_with_spin_orbit_per_eV_per_atom": 0.46, "dimensions_of_bonding": 3, "is_polar": false, "nearest_neighbours_Å": {"Pt–Si": 2.33, "Sr–Pt": 3.1}, "neighbours": {"Sr": "6 Pt at 3.10 to 3.45 Å, 1 Si at 3.38 Å and 2 Sr at 3.52 and 3.91 Å", "Pt": "1 Si at 2.33 Å, 1 Pt at 2.69 Å (Si–Pt–Pt 138°) and 6 Sr at 3.10 to 3.45 Å", "Si": "4 Pt at 2.33 Å and 4 Sr at 3.38 Å"}, "lowest_mixture_of_other_formulas": [{"formula": "SrPt", "space_group": "P6_3/mmc", "share_of_atoms": 0.667, "formation_energy_eV_per_atom": -0.902, "structure_is_by_analogy": true}, {"formula": "SrPtSi", "space_group": "P2_13", "share_of_atoms": 0.333, "formation_energy_eV_per_atom": -1.095, "structure_is_from": "the Materials Project"}], "energy_above_that_mixture_meV_per_atom": 64}, "notes_on_the_results": {"notes": ["The relaxed crystal is itself among the listed phases, one from Alexandria.", "No lower state came from starting with parallel spins."]}, "run_times": {"relaxation_and_ground_state": ["The learned potential PET-MAD, first guess at the structure, which DFT may not use (18 atoms): 14 s on 4 vCPUs (AMD EPYC).", "Our DFT code, r²SCAN single point, 2 runs (18 atoms): 21 s (72 k-points, light settings) and 25 s (24 k-points, spin-polarised) on 4 vCPUs (Intel Xeon).", "Our DFT code, r²SCAN single point, 3 runs (18 atoms): from 12 s (72 k-points, spin-polarised, light settings) to 20 s (180 k-points) on 16 vCPUs (Intel Xeon), summing to 47 s.", "Our DFT code, r²SCAN relaxation (18 atoms, 90 k-points, 6 steps): 24 s on 16 vCPUs (Intel Xeon).", "Our DFT code, r²SCAN single point with band energies (18 atoms, 128 k-points, bands at 71 k-points): 32 s on 16 vCPUs (Intel Xeon).", "Our DFT code, r²SCAN single point with density of states (18 atoms, 54 k-points, 432-point k-mesh for the density of states): 24 s on 16 vCPUs (Intel Xeon).", "Our DFT code, r²SCAN+SOC single point with density of states (18 atoms, 54 k-points, 432-point k-mesh for the density of states): 89 s on 16 vCPUs (Intel Xeon).", "Together these used 62 vCPU-minutes."]}}